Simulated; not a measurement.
{"formula": "Ba4PtGa3", "space_group": "Pmm2", "property": "plasma frequency and Fermi velocity", "method": {"name": "r²SCAN", "program": "The DFT code and BoltzTraP2 26.3.1", "known_error": "In our tests on 28 metals, its plasma frequencies missed the measured ones by 13% in the median and were mostly too high, most of all in the magnets Fe and FeSn, at 1.7 and 2.6 times the measured."}, "notes": ["BoltzTraP2 interpolated the bands from 910 irreducible k-points. The sums over the Fermi surface are at 300 K, without spin–orbit coupling. The plasma frequency is Drude's, unscreened. All electrons are taken to have one mean free path λ, which isn't calculated. Correlations that make electrons heavier are left out."], "values": {"plasma_frequency_eV": 2.38, "rms_fermi_velocity_1e5_m_per_s": 2.72, "resistivity_times_mean_free_path_1e-16_ohm_m2": 25.7, "lowest_plasma_frequency_eV": 1.57, "highest_plasma_frequency_eV": 3.02, "resistivity_times_mean_free_path_along_best_axis_1e-16_ohm_m2": 17.6, "resistivity_times_mean_free_path_along_worst_axis_1e-16_ohm_m2": 48.4}, "structure": {"cell": {"a": 4.499, "b": 5.187, "c": 11.531}, "sites": [["Ba", "1a", 0, 0, 0], ["Ba", "1b", 0, 0.5, 0.4815], ["Ba", "1c", 0.5, 0, 0.7017], ["Ba", "1d", 0.5, 0.5, 0.1966], ["Pt", "1a", 0, 0, 0.2908], ["Ga", "1b", 0, 0.5, 0.7937], ["Ga", "1c", 0.5, 0, 0.3865], ["Ga", "1d", 0.5, 0.5, 0.8993]], "relaxed_in": "r²SCAN", "starting_structure": "a calculated one from the Alexandria database"}, "ground_state": {"method": "r²SCAN", "program": "dft", "energy_above_hull_meV_per_atom": 44, "magnetic_order": "none"}, "notes_on_the_results": {"notes": ["The plasma frequency is 3.02 eV along a, 2.32 along b and 1.57 along c, with a root mean square of 2.38. On their own k-mesh, these sums have 0.98 states per eV and atom at the Fermi level.", "The resistivity times λ is 17.6 × 10⁻¹⁶ Ω m² along a, 25.5 along b and 48.4 along c, with a harmonic mean of 25.7."]}, "run_times": {"this_property": ["r²SCAN single point with band energies (8 atoms, 180 k-points, bands at 64 k-points): 25 s on 4 vCPUs (AMD EPYC).", "r²SCAN single point with band energies, 6 runs (8 atoms, 180 k-points): from 17 s (bands at 140 k-points) to 35 s (bands at 910 k-points) on 16 vCPUs (AMD EPYC), summing to 2.5 min.", "BoltzTraP2, band interpolation and Boltzmann transport, 4 runs (8 atoms, 6 bands): from 3 s (64 irreducible k-points) to 8 s (910 irreducible k-points) on 4 vCPUs (AMD EPYC), summing to 19 s.", "Together these used 43 vCPU-minutes."]}}